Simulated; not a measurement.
{"formula": "BiSbO4", "space_group": "C2/c", "property": "relaxed structure and ground state", "method": {"name": "LAK", "program": "VASP 6.6.1", "in_general": "The crystal is relaxed with density functional theory in VASP, a plane-wave PAW code, using LAK, a meta-GGA functional, with spin. DFT starts from a learned potential's guess (PET-MAD or PET-OMat) where that lies near the starting structure, and from the starting structure too where the guess goes far. A few collinear magnetic orders are tried wherever a moment survives, and the relaxation keeps the starting symmetry unless such an order lowers it. All this is at 0 K, for perfectly ordered crystals, without zero-point energy, spin–orbit coupling, a Hubbard U or long-range dispersion forces. VASP gives the energies, forces and stresses, and our own optimiser moves the atoms and the cell, with the stress corrected for the finite cutoff.", "caveats": ["Spin–orbit coupling, which is left out, may narrow this gap. In our tests on 266 insulators with bismuth, pooled over methods from PBE and r²SCAN to hybrids and G₀W₀, it took 0.45 eV off the gap in the median, and up to 1.7."]}, "values": {"volume_Å3_per_atom": 13.6, "density_g_per_cm3": 8.03, "formation_energy_eV_per_atom": -1.519, "band_gap_eV": 3.31, "least_direct_gap_eV": 3.36, "magnetic_order": "none"}, "structure": {"cell": {"a": 12.176, "b": 4.961, "c": 5.582, "beta": 104.56}, "sites": [["Bi", "4e", 0, 0.2362, 0.25], ["Sb", "4c", 0.25, 0.25, 0], ["O", "8f", 0.0967, 0.0921, 0.9605], ["O", "8f", 0.1881, 0.4681, 0.6907]], "relaxed_in": "LAK", "starting_structure": "a measured one from the Crystallography Open Database", "before_relaxation": {"space_group": "C2/c", "cell": {"a": 12.029, "b": 4.878, "c": 5.452, "beta": 105.29}, "sites": [["Bi", "4e", 0, 0.2375, 0.25], ["Sb", "4c", 0.25, 0.25, 0], ["O", "8f", 0.095, 0.091, 0.966], ["O", "8f", 0.188, 0.458, 0.678]]}}, "measured": ["Measured at 293 K: a = 12.029 Å, b = 4.878 Å, c = 5.452 Å and β = 105.29° (Acta Chemica Scandinavica, 1995; COD 1558107). The relaxed volume is 5.8% larger. In the measured cell, the relaxed fractional coordinates put every atom within 0.09 Å of its measured place."], "notes_on_the_results": {"notes": ["Relaxed BiSbO₄: space group C2/c, 12 atoms in the primitive cell, 13.60 Å³ per atom, 8.03 g/cm³", "Neighbours: Bi has 6 O (2 at 2.17, 2 at 2.34 and 2 at 2.81 Å) [2 more O at 3.13 Å]. Sb has 6 O (2 at 1.98, 2 at 2.01 and 2 at 2.02 Å) [SbO₆ octahedron, angles 82 to 98°]. O1 has 1 Sb at 1.98 Å and 2 Bi at 2.17 and 2.34 Å. O2 has 2 Sb at 2.01 and 2.02 Å (136° apart) and 1 Bi at 2.81 Å. The shortest Bi–Bi distance is 3.64 Å, Bi–Sb 3.65 Å and Sb–Sb 3.73 Å.", "Formation energy: −1.519 eV per atom, from rhombohedral Bi (space group R-3m), rhombohedral Sb (space group R-3m) and O₂ molecules.", "Magnetism: no moments survive from a start with parallel spins.", "Band gap (LAK): 3.31 eV, indirect, from Γ to the zone-boundary point k = (1, 0, 0). The least direct gap is 3.36 eV, at a point near k = (0.79, 0, 0.01). Spin–orbit coupling, which is left out, may narrow this gap. In our tests on 266 insulators with bismuth, pooled over methods from PBE and r²SCAN to hybrids and G₀W₀, it took 0.45 eV off the gap in the median, and up to 1.7. Here k is in the reciprocal axes of the conventional cell."]}, "run_times": {"this_calculation": ["VASP, LAK single point (12 atoms, 36 k-points, spin-polarised, light settings): 3.1 min on 4 vCPUs (Intel Xeon).", "VASP, LAK single point (12 atoms, 128 k-points): 2.7 min on 16 vCPUs (AMD EPYC).", "The learned potential PET-OMat, finite-difference Hessian to precondition DFT's relaxation (12 atoms): 10 s on 4 vCPUs (AMD EPYC).", "VASP, LAK relaxation (12 atoms, 36 k-points, 4 steps): 3.1 min on 16 vCPUs (Intel Xeon).", "VASP, LAK single point with band energies (12 atoms, 60 k-points, bands at 156 k-points): 13 min on 16 vCPUs (AMD EPYC).", "Together these used 5.3 vCPU-hours."]}}